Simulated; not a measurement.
{"formula": "WRhIr2", "space_group": "Ama2", "property": "Bader charges", "method": {"name": "r²SCAN, with Bader's analysis of the density", "program": "our DFT code", "known_error": "In our tests on over 100 crystals, our DFT code's and VASP's mean charges of an element differed by 0.01 e in the median, and by about 0.3 e at most, in perchlorates, where our DFT code's match a calculation with all the electrons."}, "notes": ["A Bader charge is not an oxidation state: in a salt it's usually smaller, and in an alloy it also counts how the atoms share the space.", "Our own script averages the atoms' charges, and gives any maximum of the density on a bond between two like atoms of a non-metal or metalloid to those atoms.", "Electrons between the atoms, as in an electride, count as an atom's unless the density has a maximum there.", "The values leave out spin–orbit coupling."], "values": {"mean_charges_e": {"W": 1.28, "Rh": -0.25, "Ir": -0.51}, "mean_basin_volumes_Å3": {"W": 12.3, "Rh": 13.8, "Ir": 15.6}}, "structure": {"cell": {"a": 4.381, "b": 9.522, "c": 5.487}, "sites": [["W", "4b", 0.25, 0.1674, 0], ["Rh", "4b", 0.25, 0.4172, 0.2531], ["Ir", "4b", 0.25, 0.1667, 0.502], ["Ir", "4b", 0.25, 0.4178, 0.7525]], "relaxed_in": "r²SCAN", "starting_structure": "a calculated one from the Open Quantum Materials Database"}, "ground_state": {"method": "r²SCAN", "program": "our DFT code", "energy_above_hull_meV_per_atom": 0, "magnetic_order": "none"}, "run_times": {"this_property": ["Our DFT code, r²SCAN single point with Bader charges (8 atoms, 768 k-points): 51 s on 4 vCPUs (AMD EPYC)."]}}